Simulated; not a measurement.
{"material": "amorphous Si₉₅H₅ at 2.381 g/cm³", "nominal_atomic_percent": {"H": 5.0, "Si": 95.0}, "how_its_cells_were_made": "Learned potentials (NEPs) cooled 6 melts of about 104 atoms (starting temperature 1900 to 2200 K) at 4.2 to 280 K/ps, at the stated density. Of several coolings of each, the amorphous one of lowest energy was annealed by the learned potential PET-MAD. The amorphous ones were 5 from NEP89 and 1 from the NEP fitted to PBEsol. VASP, in r²SCAN+rVV10 without spin, then relaxed each glass's atoms at 0 K. Springs hindered gas molecules from forming while it was hot. The density is an input. So fast a quench leaves far more dangling bonds than a real film has, and the composition may really crystallise or unmix.", "cell": "Number 6 of 6. One cell's values scatter about the glass's.", "atoms_in_the_cell": {"H": 6, "Si": 100}, "structure": {"method": "A learned potential's quench, last relaxed in r²SCAN+rVV10 by our DFT code.", "cubic_cell_side_angstrom": 12.521, "positions_angstrom": {"H": [[1.82, 3.42, 4.48], [12.5, 4.66, 11.43], [9.8, 10.53, 4.71], [12.21, 8.59, 0.02], [9.34, 9.07, 12.4], [8.37, 10.08, 10.74]], "Si": [[0.9, 6.04, 1.48], [2.61, 8.96, 7.72], [1.56, 2.01, 9.53], [11.52, 7.25, 0.81], [7.01, 11.03, 2.15], [10.31, 4.05, 6.3], [6.63, 2.14, 1.86], [8.06, 9.08, 2.87], [6.41, 12.08, 7.73], [0.94, 11.09, 10.74], [10.82, 4.86, 4.18], [0.73, 5.73, 8.84], [3.51, 8.94, 0.66], [0.82, 4.18, 0.09], [3.05, 4.33, 6.61], [6.24, 11.46, 12.48], [6.83, 11.99, 5.45], [5.55, 5.36, 4.43], [7.29, 7.52, 10.43], [2.3, 0.29, 5.3], [9.37, 6.6, 3.88], [10.11, 7.92, 7.6], [2.39, 0.05, 1.74], [3.64, 6.05, 3.35], [4.68, 2.55, 3.13], [4.63, 10.13, 11.51], [9.96, 10.88, 8.07], [11.59, 12.15, 3.07], [10.74, 10.79, 1.39], [0.51, 11.44, 4.71], [8.5, 2.66, 6.7], [0.33, 5.96, 3.8], [5.47, 8.78, 9.81], [12.37, 0.52, 10.04], [8.17, 9.15, 7.04], [3.8, 0.45, 3.52], [7.93, 8.03, 5.05], [3.16, 11.81, 10.86], [8.65, 0.85, 5.36], [4.52, 8.69, 6.35], [6.24, 3.07, 7.05], [3.33, 1.03, 12.41], [2.16, 6.03, 5.23], [6.18, 5.33, 7.69], [10.85, 9.13, 9.44], [2.58, 6.9, 0.05], [8.1, 11.49, 11.13], [1.24, 3.6, 7.87], [9.58, 1.63, 8.45], [10.27, 3.22, 2.59], [0.57, 1.28, 2.51], [1.13, 7.31, 6.97], [9.03, 11.09, 5.85], [2.26, 11.4, 7.28], [9.89, 1.1, 3.49], [6.0, 9.81, 7.8], [2.44, 2.95, 11.44], [4.46, 5.39, 0.04], [5.36, 11.31, 3.77], [7.96, 3.73, 10.5], [11.18, 5.13, 9.83], [4.07, 5.34, 8.56], [7.43, 5.56, 3.12], [4.0, 9.46, 4.25], [11.01, 1.45, 11.73], [12.2, 8.23, 3.98], [10.15, 3.0, 10.21], [9.55, 12.41, 0.15], [5.3, 1.43, 8.52], [1.62, 9.62, 3.79], [0.7, 9.17, 9.48], [4.27, 4.11, 10.61], [11.86, 8.62, 6.26], [1.02, 2.16, 4.68], [1.88, 10.29, 1.59], [6.05, 6.95, 6.0], [12.44, 10.94, 6.91], [8.18, 3.86, 1.8], [11.57, 0.55, 7.81], [6.54, 6.53, 12.39], [9.87, 5.66, 7.98], [8.33, 12.29, 8.99], [10.22, 6.26, 11.66], [4.8, 3.37, 5.3], [8.31, 5.02, 12.37], [8.24, 0.47, 2.02], [11.94, 2.62, 1.02], [5.98, 2.45, 10.54], [7.85, 5.62, 9.14], [0.08, 10.26, 0.21], [5.63, 1.22, 12.49], [3.6, 7.51, 9.27], [9.35, 8.36, 11.08], [10.34, 8.5, 2.47], [4.55, 8.02, 2.53], [1.65, 7.19, 10.46], [12.14, 2.53, 6.54], [3.46, 4.2, 1.88], [3.15, 0.44, 8.83], [6.72, 7.46, 1.95]]}}, "density": {"method": "It's an input.", "g_per_cm3": 2.38}, "pressure": {"method": "The static pressure at that density, in r²SCAN+rVV10 by our DFT code.", "known_error": "It was within 1.5 GPa of VASP's in 19 films. It depends on the quench, and isn't a prediction of a deposited film's stress.", "gpa": 3.1}, "thermal_conductivity": {"method": "Calculated by the harmonic theory of Allen and Feldman, in r²SCAN+rVV10 without spin, by our plane-wave PAW DFT code. That relaxed the cell's atoms again at its volume, to 0.003 eV/Å, and found its force constants by perturbation theory, at 500 eV and the k-point (¼, ¼, ¼). They were interpolated to 4×4×4 wavevectors. The long-ranged forces of the Born charges are left out in this cell, where the filled and empty levels at that k-point, which may be a defect's, lie within 0.5 eV, and the levels there are smeared by 0.05 eV. A mode's diffusivity sums its couplings to the others by the heat flux, and we gave that sum's delta function a Gaussian's standard deviation of 1.1 meV, which is four spacings of the lower half of the modes. The modes have Bose–Einstein statistics, and the structure is frozen at every temperature. Anharmonicity, the long free paths of sound waves, any electrons' heat and a film's interfaces are left out.", "known_error": "It failed its check, and can read far too low. For 17 films of silicon nitride, silicon and carbon at room temperature, it gave a median 0.7 of the measured value, and 0.4 to 1.0 for eight in ten. It told them apart no better than one constant does. Hydrogenated silicon came out at a third of the measured value, and a bulk diamond-like carbon at under a tenth. Three carbon films read 0.8 to 1.5 at room temperature, and 0.4 to 0.9 at 100 K.", "cautions": ["Some of these results are doubtful; see the notes after them."], "at_300_k_w_per_m_k": 0.808, "along_x_y_and_z_at_300_k_w_per_m_k": [0.812, 0.798, 0.816], "by_temperature_w_per_m_k": {"100 K": 0.48, "150 K": 0.634, "200 K": 0.723, "250 K": 0.776, "300 K": 0.808, "400 K": 0.845, "500 K": 0.863, "600 K": 0.874}, "notes_on_the_results": {"cautions": ["In this cell, halving or doubling the Gaussian changes the value at 300 K by 10%.", "In this cell, halving or doubling the Gaussian changes the value at 100 K by 15%."]}}, "run_times": ["r²SCAN+rVV10 relaxation, perturbation theory and Allen–Feldman sums in our DFT code (106 atoms): 1,463 s on 16 vCPUs (AMD EPYC)."]}